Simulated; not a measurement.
{"material": "amorphous Ti₀.₅Zr₀.₅O₁.₇₁N₀.₁₉ on 4H-SiC", "family": "amorphous insulators on GaN and silicon carbide", "design": {"channel": "4H-SiC", "host": "Zr", "guest": "Ti", "share": 0.5, "nitrogen": 0.1}, "what": "one periodic stack of amorphous Ti₀.₅Zr₀.₅O₁.₇₁N₀.₁₉ and 4H-SiC(0001), with two interfaces", "formula": "Ti17Zr17C120H24N8O68Si120", "method": "Quenched from the melt with the learned potential PET-MAD, and partly relaxed in r²SCAN with the channel's inner planes held. The barriers use this stack's line-up, HSE06 edges for the channel, and dielectric-dependent PBE0 edges for the vibrating glass. The channel is two mirrored halves, whose backs are capped with hydrogen and face each other across a gap.", "check_against_measurements": {"summary": "Barriers for holes were compared with 18 photoemission values from three groups, mostly of simple oxides on GaN. A change of insulator within one group's values was 0.63 eV off, against 1.03 eV for predicting no change, but among the metal oxides alone it was hardly better than predicting no change. Barriers for electrons failed the same check (1.6 eV off, no better than no change), and oxynitrides, the interface's own dipole and the other properties are unchecked.", "properties": {"barrier for holes": {"bar": "missed, with an error in a change of 0.63 eV, where 0.5 was allowed and predicting no change gives 1.03", "least_change_taken_as_resolved": "0.65 eV"}}, "failed": {"barrier for electrons": "an error in a change of 1.63 eV, against a bar of 0.50 and 1.60 for predicting no change"}}, "known_limit": "Against 12 measured cases on GaN and SiC, ten of this method's conduction edges were within about 0.8 eV, as often high as low. MgO's was about 3 eV too low, and that of an oxide of Al and Ti 1.5 eV too high. So a change in the barrier for electrons between insulators was no better than predicting none.", "caveats": ["By our own rule, a cell is partly crystallised if its cations' strongest Bragg peak is over half a perfect crystal's. Glassy ones have 0.15 to 0.4 of it, and some lie between.", "The hybrid's gaps of these glasses can miss those of real films by about 2 eV either way. Silica's is 9.9 eV against a measured 8.9 (Afanas'ev and Stesmans, 2000), and MgO's barriers on GaN are 2.3 eV for holes and 0.1 for electrons, against a measured 1.2 and 2.8 (Supardan and colleagues, 2019)."], "quench_ps": 14.1, "partly_crystallised": false, "strongest_bragg_peak_of_the_cations": 0.324, "barriers_ev": {"electrons": -0.426, "holes": 1.529}, "r2scan_gap_at_one_k_point_ev": 1.628, "largest_force_left_ev_angstrom": 0.033, "structure_from_learned_potential": {"lattice_angstrom": [[9.228, 5.328, 0.0], [-9.228, 5.328, 0.0], [0.0, 0.0, 43.409]], "sites_fractional": [["Si", 0.9959, 0.499, 0.6305], ["Si", 0.1593, 0.8302, 0.6313], ["Si", 0.9966, 0.9962, 0.6325], ["Si", 0.1673, 0.3392, 0.6321], ["Si", 0.3328, 0.6702, 0.6299], ["Si", 0.3352, 0.1664, 0.6318], ["Si", 0.5, 0.5032, 0.6309], ["Si", 0.6645, 0.8347, 0.6315], ["Si", 0.4991, 0.0026, 0.6306], ["Si", 0.6662, 0.3344, 0.6316], ["Si", 0.8271, 0.6687, 0.63], ["Si", 0.8345, 0.1654, 0.6323], ["C", 0.1635, 0.6659, 0.6166], ["C", 0.3293, 0.9973, 0.6169], ["C", 0.1656, 0.1674, 0.6192], ["C", 0.3335, 0.5027, 0.6165], ["C", 0.4998, 0.8364, 0.6166], ["C", 0.5, 0.3349, 0.6171], ["C", 0.6632, 0.669, 0.6157], ["C", 0.8326, 0.9992, 0.6171], ["C", 0.6678, 0.1685, 0.6173], ["C", 0.8305, 0.5014, 0.617], ["C", 0.9966, 0.8331, 0.6161], ["C", 0.9983, 0.3332, 0.6168], ["Si", 0.166, 0.6665, 0.5732], ["Si", 0.3323, 0.9993, 0.5734], ["Si", 0.1662, 0.1666, 0.5743], ["Si", 0.3334, 0.5004, 0.5733], ["Si", 0.5003, 0.8339, 0.5732], ["Si", 0.5001, 0.3335, 0.5735], ["Si", 0.666, 0.6673, 0.5729], ["Si", 0.8333, 0.9997, 0.5736], ["Si", 0.6672, 0.1672, 0.5736], ["Si", 0.8326, 0.5, 0.5733], ["Si", 0.9994, 0.8336, 0.5731], ["Si", 0.9995, 0.333, 0.5735], ["C", 0.1667, 0.5, 0.5589], ["C", 0.3333, 0.8333, 0.5589], ["C", 0.1667, 1.0, 0.5589], ["C", 0.3333, 0.3333, 0.5589], ["C", 0.5, 0.6667, 0.5589], ["C", 0.5, 0.1667, 0.5589], ["C", 0.6667, 0.5, 0.5589], ["C", 0.8333, 0.8333, 0.5589], ["C", 0.6667, 1.0, 0.5589], ["C", 0.8333, 0.3333, 0.5589], ["C", 0.0, 0.6667, 0.5589], ["C", 0.0, 0.1667, 0.5589], ["Si", 0.1667, 0.5, 0.5153], ["Si", 0.3333, 0.8333, 0.5153], ["Si", 0.1667, 1.0, 0.5153], ["Si", 0.3333, 0.3333, 0.5153], ["Si", 0.5, 0.6667, 0.5153], ["Si", 0.5, 0.1667, 0.5153], ["Si", 0.6667, 0.5, 0.5153], ["Si", 0.8333, 0.8333, 0.5153], ["Si", 0.6667, 1.0, 0.5153], ["Si", 0.8333, 0.3333, 0.5153], ["Si", 0.0, 0.6667, 0.5153], ["Si", 0.0, 0.1667, 0.5153], ["C", 0.1667, 0.6667, 0.5008], ["C", 0.3333, 0.0, 0.5008], ["C", 0.1667, 0.1667, 0.5008], ["C", 0.3333, 0.5, 0.5008], ["C", 0.5, 0.8333, 0.5008], ["C", 0.5, 0.3333, 0.5008], ["C", 0.6667, 0.6667, 0.5008], ["C", 0.8333, 0.0, 0.5008], ["C", 0.6667, 0.1667, 0.5008], ["C", 0.8333, 0.5, 0.5008], ["C", 0.0, 0.8333, 0.5008], ["C", 0.0, 0.3333, 0.5008], ["Si", 0.1667, 0.6667, 0.4573], ["Si", 0.3333, 0.0, 0.4573], ["Si", 0.1667, 0.1667, 0.4573], ["Si", 0.3333, 0.5, 0.4573], ["Si", 0.5, 0.8333, 0.4573], ["Si", 0.5, 0.3333, 0.4573], ["Si", 0.6667, 0.6667, 0.4573], ["Si", 0.8333, 0.0, 0.4573], ["Si", 0.6667, 0.1667, 0.4573], ["Si", 0.8333, 0.5, 0.4573], ["Si", 0.0, 0.8333, 0.4573], ["Si", 0.0, 0.3333, 0.4573], ["C", 1.0, 0.5, 0.4429], ["C", 0.1667, 0.8333, 0.4429], ["C", 0.0, 0.0, 0.4429], ["C", 0.1667, 0.3333, 0.4429], ["C", 0.3333, 0.6667, 0.4429], ["C", 0.3333, 0.1667, 0.4429], ["C", 0.5, 0.5, 0.4429], ["C", 0.6667, 0.8333, 0.4429], ["C", 0.5, 1.0, 0.4429], ["C", 0.6667, 0.3333, 0.4429], ["C", 0.8333, 0.6667, 0.4429], ["C", 0.8333, 0.1667, 0.4429], ["Si", 1.0, 0.5, 0.3993], ["Si", 0.1667, 0.8333, 0.3993], ["Si", 0.0, 0.0, 0.3993], ["Si", 0.1667, 0.3333, 0.3993], ["Si", 0.3333, 0.6667, 0.3993], ["Si", 0.3333, 0.1667, 0.3993], ["Si", 0.5, 0.5, 0.3993], ["Si", 0.6667, 0.8333, 0.3993], ["Si", 0.5, 1.0, 0.3993], ["Si", 0.6667, 0.3333, 0.3993], ["Si", 0.8333, 0.6667, 0.3993], ["Si", 0.8333, 0.1667, 0.3993], ["C", 0.1667, 0.6667, 0.3848], ["C", 0.3333, 0.0, 0.3848], ["C", 0.1667, 0.1667, 0.3848], ["C", 0.3333, 0.5, 0.3848], ["C", 0.5, 0.8333, 0.3848], ["C", 0.5, 0.3333, 0.3848], ["C", 0.6667, 0.6667, 0.3848], ["C", 0.8333, 0.0, 0.3848], ["C", 0.6667, 0.1667, 0.3848], ["C", 0.8333, 0.5, 0.3848], ["C", 0.0, 0.8333, 0.3848], ["C", 0.0, 0.3333, 0.3848], ["H", 0.1667, 0.6667, 0.3601], ["H", 0.3333, 0.0, 0.3601], ["H", 0.1667, 0.1667, 0.3601], ["H", 0.3333, 0.5, 0.3601], ["H", 0.5, 0.8333, 0.3601], ["H", 0.5, 0.3333, 0.3601], ["H", 0.6667, 0.6667, 0.3601], ["H", 0.8333, 0.0, 0.3601], ["H", 0.6667, 0.1667, 0.3601], ["H", 0.8333, 0.5, 0.3601], ["H", 0.0, 0.8333, 0.3601], ["H", 0.0, 0.3333, 0.3601], ["Si", 0.9989, 0.5058, 0.9995], ["Si", 0.1656, 0.8409, 0.9972], ["Si", 0.996, 0.0027, 0.0008], ["Si", 0.1694, 0.3393, 0.9991], ["Si", 0.332, 0.67, 0.9998], ["Si", 0.3349, 0.1734, 0.999], ["Si", 0.5004, 0.5061, 0.9993], ["Si", 0.6674, 0.8367, 0.001], ["Si", 0.5014, 0.0047, 0.9998], ["Si", 0.667, 0.3401, 0.9992], ["Si", 0.832, 0.6703, 0.9992], ["Si", 0.832, 0.1702, 0.9997], ["C", 0.1665, 0.6734, 0.0133], ["C", 0.3339, 0.0052, 0.0129], ["C", 0.1667, 0.1701, 0.0137], ["C", 0.3343, 0.5044, 0.0146], ["C", 0.4998, 0.8367, 0.0142], ["C", 0.499, 0.3384, 0.0138], ["C", 0.6664, 0.6701, 0.0143], ["C", 0.8317, 0.004, 0.0151], ["C", 0.6667, 0.1719, 0.0141], ["C", 0.8329, 0.5049, 0.0147], ["C", 0.999, 0.8364, 0.0138], ["C", 0.0003, 0.337, 0.013], ["Si", 0.1664, 0.6682, 0.0573], ["Si", 0.3333, 0.0009, 0.0573], ["Si", 0.167, 0.1674, 0.0576], ["Si", 0.3335, 0.5006, 0.0579], ["Si", 0.4999, 0.8338, 0.0579], ["Si", 0.4996, 0.3341, 0.0576], ["Si", 0.6665, 0.667, 0.058], ["Si", 0.8329, 0.0006, 0.0583], ["Si", 0.6668, 0.1678, 0.0577], ["Si", 0.8333, 0.5009, 0.0578], ["Si", 1.0, 0.8333, 0.0576], ["Si", 0.0001, 0.334, 0.0574], ["C", 0.1667, 0.5, 0.0724], ["C", 0.3333, 0.8333, 0.0724], ["C", 0.1667, 1.0, 0.0724], ["C", 0.3333, 0.3333, 0.0724], ["C", 0.5, 0.6667, 0.0724], ["C", 0.5, 0.1667, 0.0724], ["C", 0.6667, 0.5, 0.0724], ["C", 0.8333, 0.8333, 0.0724], ["C", 0.6667, 1.0, 0.0724], ["C", 0.8333, 0.3333, 0.0724], ["C", 0.0, 0.6667, 0.0724], ["C", 0.0, 0.1667, 0.0724], ["Si", 0.1667, 0.5, 0.116], ["Si", 0.3333, 0.8333, 0.116], ["Si", 0.1667, 1.0, 0.116], ["Si", 0.3333, 0.3333, 0.116], ["Si", 0.5, 0.6667, 0.116], ["Si", 0.5, 0.1667, 0.116], ["Si", 0.6667, 0.5, 0.116], ["Si", 0.8333, 0.8333, 0.116], ["Si", 0.6667, 1.0, 0.116], ["Si", 0.8333, 0.3333, 0.116], ["Si", 0.0, 0.6667, 0.116], ["Si", 0.0, 0.1667, 0.116], ["C", 0.1667, 0.6667, 0.1305], ["C", 0.3333, 0.0, 0.1305], ["C", 0.1667, 0.1667, 0.1305], ["C", 0.3333, 0.5, 0.1305], ["C", 0.5, 0.8333, 0.1305], ["C", 0.5, 0.3333, 0.1305], ["C", 0.6667, 0.6667, 0.1305], ["C", 0.8333, 0.0, 0.1305], ["C", 0.6667, 0.1667, 0.1305], ["C", 0.8333, 0.5, 0.1305], ["C", 0.0, 0.8333, 0.1305], ["C", 0.0, 0.3333, 0.1305], ["Si", 0.1667, 0.6667, 0.174], ["Si", 0.3333, 0.0, 0.174], ["Si", 0.1667, 0.1667, 0.174], ["Si", 0.3333, 0.5, 0.174], ["Si", 0.5, 0.8333, 0.174], ["Si", 0.5, 0.3333, 0.174], ["Si", 0.6667, 0.6667, 0.174], ["Si", 0.8333, 0.0, 0.174], ["Si", 0.6667, 0.1667, 0.174], ["Si", 0.8333, 0.5, 0.174], ["Si", 0.0, 0.8333, 0.174], ["Si", 0.0, 0.3333, 0.174], ["C", 1.0, 0.5, 0.1884], ["C", 0.1667, 0.8333, 0.1884], ["C", 0.0, 0.0, 0.1884], ["C", 0.1667, 0.3333, 0.1884], ["C", 0.3333, 0.6667, 0.1884], ["C", 0.3333, 0.1667, 0.1884], ["C", 0.5, 0.5, 0.1884], ["C", 0.6667, 0.8333, 0.1884], ["C", 0.5, 1.0, 0.1884], ["C", 0.6667, 0.3333, 0.1884], ["C", 0.8333, 0.6667, 0.1884], ["C", 0.8333, 0.1667, 0.1884], ["Si", 1.0, 0.5, 0.232], ["Si", 0.1667, 0.8333, 0.232], ["Si", 0.0, 0.0, 0.232], ["Si", 0.1667, 0.3333, 0.232], ["Si", 0.3333, 0.6667, 0.232], ["Si", 0.3333, 0.1667, 0.232], ["Si", 0.5, 0.5, 0.232], ["Si", 0.6667, 0.8333, 0.232], ["Si", 0.5, 1.0, 0.232], ["Si", 0.6667, 0.3333, 0.232], ["Si", 0.8333, 0.6667, 0.232], ["Si", 0.8333, 0.1667, 0.232], ["C", 0.1667, 0.6667, 0.2465], ["C", 0.3333, 0.0, 0.2465], ["C", 0.1667, 0.1667, 0.2465], ["C", 0.3333, 0.5, 0.2465], ["C", 0.5, 0.8333, 0.2465], ["C", 0.5, 0.3333, 0.2465], ["C", 0.6667, 0.6667, 0.2465], ["C", 0.8333, 0.0, 0.2465], ["C", 0.6667, 0.1667, 0.2465], ["C", 0.8333, 0.5, 0.2465], ["C", 0.0, 0.8333, 0.2465], ["C", 0.0, 0.3333, 0.2465], ["H", 0.1667, 0.6667, 0.2712], ["H", 0.3333, 0.0, 0.2712], ["H", 0.1667, 0.1667, 0.2712], ["H", 0.3333, 0.5, 0.2712], ["H", 0.5, 0.8333, 0.2712], ["H", 0.5, 0.3333, 0.2712], ["H", 0.6667, 0.6667, 0.2712], ["H", 0.8333, 0.0, 0.2712], ["H", 0.6667, 0.1667, 0.2712], ["H", 0.8333, 0.5, 0.2712], ["H", 0.0, 0.8333, 0.2712], ["H", 0.0, 0.3333, 0.2712], ["O", 0.5008, 0.009, 0.6683], ["Zr", 0.2668, 0.4239, 0.8711], ["O", 0.8439, 0.1535, 0.6695], ["Zr", 0.4654, 0.8515, 0.7025], ["O", 0.5039, 0.1767, 0.781], ["Ti", 0.49, 0.1715, 0.6985], ["O", 0.8162, 0.8076, 0.7178], ["O", 0.4101, 0.4074, 0.8321], ["N", 0.666, 0.352, 0.9603], ["O", 0.1554, 0.2243, 0.8472], ["O", 0.6671, 0.8436, 0.8432], ["O", 0.9124, 0.6883, 0.7809], ["Zr", 0.1858, 0.6647, 0.8176], ["O", 0.2209, 0.8552, 0.7934], ["O", 0.3599, 0.1641, 0.6686], ["O", 0.8783, 0.0797, 0.8269], ["Zr", 0.9156, 0.7222, 0.8761], ["Zr", 0.1691, 0.516, 0.6973], ["O", 0.6834, 0.5368, 0.9119], ["O", 0.62, 0.5419, 0.7328], ["O", 0.3274, 0.6605, 0.9622], ["O", 0.0039, 0.6613, 0.8386], ["N", 0.1659, 0.8641, 0.9576], ["O", 0.8693, 0.8989, 0.7753], ["O", 0.1131, 0.3005, 0.7937], ["O", 0.9014, 0.6104, 0.7146], ["O", 0.5234, 0.6917, 0.9133], ["O", 0.1966, 0.1182, 0.776], ["Ti", 0.1584, 0.0424, 0.865], ["O", 0.8151, 0.8204, 0.9008], ["O", 0.5151, 0.5207, 0.6684], ["N", 0.661, 0.2918, 0.7294], ["O", 0.1014, 0.8978, 0.729], ["O", 0.4247, 0.6224, 0.8571], ["Ti", 0.5506, 0.3444, 0.7588], ["O", 0.8118, 0.675, 0.6674], ["O", 0.8993, 0.2265, 0.872], ["O", 0.1883, 0.3537, 0.9615], ["O", 0.6749, 0.8431, 0.9621], ["O", 0.3573, 0.3785, 0.9082], ["Ti", 0.618, 0.1045, 0.756], ["Zr", 0.956, 0.3031, 0.8281], ["O", 0.6576, 0.8338, 0.6697], ["O", 0.3818, 0.3801, 0.7716], ["N", 0.1537, 0.9136, 0.8955], ["O", 0.9903, 0.4948, 0.6684], ["Zr", 0.9913, 0.2954, 0.7577], ["O", 0.3911, 0.2437, 0.7242], ["Zr", 0.4036, 0.5882, 0.7567], ["Zr", 0.0764, 0.8975, 0.7737], ["Zr", 0.6891, 0.2145, 0.8784], ["O", 0.5151, 0.0014, 0.9617], ["O", 0.8188, 0.6665, 0.9612], ["Zr", 0.7248, 0.9445, 0.7977], ["O", 0.979, 0.475, 0.795], ["O", 0.3548, 0.8283, 0.8403], ["O", 0.3346, 0.1811, 0.9597], ["Ti", 0.2631, 0.2533, 0.811], ["O", 0.2321, 0.4197, 0.732], ["N", 0.603, 0.7011, 0.7852], ["N", 0.0249, 0.1536, 0.7303], ["O", 0.2903, 0.6899, 0.7254], ["Ti", 0.2288, 0.2371, 0.7412], ["O", 0.9888, 0.5108, 0.962], ["O", 0.0647, 0.0994, 0.8974], ["O", 0.7898, 0.3562, 0.8378], ["O", 0.6694, 0.9962, 0.7243], ["Ti", 0.6425, 0.6531, 0.6966], ["O", 0.1767, 0.3698, 0.6688], ["Ti", 0.9882, 0.7996, 0.6966], ["O", 0.3297, 0.6827, 0.6677], ["O", 0.4395, 0.014, 0.7236], ["Ti", 0.1775, 0.7765, 0.9216], ["Ti", 0.8455, 0.5232, 0.8141], ["O", 0.8157, 0.1494, 0.9616], ["Zr", 0.8612, 0.0186, 0.8732], ["N", 0.6737, 0.0099, 0.8983], ["Ti", 0.8346, 0.4927, 0.9384], ["Zr", 0.4886, 0.8217, 0.8773], ["Zr", 0.8554, 0.022, 0.7026], ["Ti", 0.7524, 0.6904, 0.763], ["O", 0.6724, 0.4835, 0.7879], ["O", 0.7478, 0.6043, 0.8447], ["O", 0.6704, 0.3308, 0.6701], ["Zr", 0.1446, 0.0355, 0.9354], ["O", 0.9823, 0.9727, 0.6705], ["O", 0.2944, 0.6168, 0.7877], ["O", 0.9886, 0.6408, 0.908], ["O", 0.5664, 0.0809, 0.8409], ["O", 0.1361, 0.4796, 0.8443], ["O", 0.215, 0.5156, 0.9061], ["Ti", 0.6789, 0.6927, 0.9303], ["Zr", 0.5787, 0.6173, 0.8296], ["O", 0.5269, 0.946, 0.785], ["O", 0.1295, 0.8154, 0.6687], ["Ti", 0.6642, 0.9992, 0.9426], ["O", 0.9818, 0.9153, 0.8496], ["N", 0.7943, 0.1637, 0.7764], ["Zr", 0.5107, 0.3343, 0.9283], ["O", 0.507, 0.206, 0.8959], ["O", 0.9891, 0.0037, 0.9632], ["O", 0.3547, 0.8285, 0.906], ["O", 0.502, 0.516, 0.9606], ["Ti", 0.4199, 0.0057, 0.8148], ["O", 0.2936, 0.0952, 0.8306], ["Ti", 0.8267, 0.4286, 0.7029], ["O", 0.5259, 0.7059, 0.7185], ["O", 0.9722, 0.4075, 0.7218], ["O", 0.804, 0.3714, 0.9071], ["Ti", 0.3192, 0.5122, 0.9376]]}, "structure_after_r2scan": {"lattice_angstrom": [[9.228, 5.328, 0.0], [-9.228, 5.328, 0.0], [0.0, 0.0, 43.409]], "sites_fractional": [["Si", 0.9971, 0.4962, 0.6308], ["Si", 0.1598, 0.8273, 0.6312], ["Si", 0.9975, 0.9929, 0.6325], ["Si", 0.1677, 0.3354, 0.6322], ["Si", 0.3328, 0.667, 0.6301], ["Si", 0.3361, 0.1636, 0.6322], ["Si", 0.5003, 0.4998, 0.631], ["Si", 0.6647, 0.8315, 0.6317], ["Si", 0.499, 0.9993, 0.6308], ["Si", 0.6665, 0.3306, 0.632], ["Si", 0.8277, 0.665, 0.6301], ["Si", 0.8349, 0.1623, 0.6327], ["C", 0.1641, 0.6634, 0.6168], ["C", 0.3298, 0.995, 0.6171], ["C", 0.1664, 0.1645, 0.6195], ["C", 0.3339, 0.4999, 0.6168], ["C", 0.4999, 0.8334, 0.6169], ["C", 0.5005, 0.3321, 0.6175], ["C", 0.6637, 0.6662, 0.616], ["C", 0.8331, 0.9966, 0.6175], ["C", 0.6679, 0.1653, 0.6176], ["C", 0.8312, 0.4982, 0.6174], ["C", 0.9969, 0.8301, 0.6162], ["C", 0.9987, 0.3303, 0.6171], ["Si", 0.166, 0.666, 0.5732], ["Si", 0.3323, 0.9988, 0.5735], ["Si", 0.1664, 0.1661, 0.5744], ["Si", 0.3335, 0.4999, 0.5734], ["Si", 0.5003, 0.8334, 0.5733], ["Si", 0.5002, 0.3331, 0.5736], ["Si", 0.6661, 0.667, 0.573], ["Si", 0.8333, 0.9992, 0.5737], ["Si", 0.6672, 0.1666, 0.5737], ["Si", 0.8327, 0.4994, 0.5734], ["Si", 0.9994, 0.833, 0.5731], ["Si", 0.9996, 0.3325, 0.5736], ["C", 0.1667, 0.5, 0.5589], ["C", 0.3333, 0.8333, 0.5589], ["C", 0.1667, 1.0, 0.5589], ["C", 0.3333, 0.3333, 0.5589], ["C", 0.5, 0.6667, 0.5589], ["C", 0.5, 0.1667, 0.5589], ["C", 0.6667, 0.5, 0.5589], ["C", 0.8333, 0.8333, 0.5589], ["C", 0.6667, 1.0, 0.5589], ["C", 0.8333, 0.3333, 0.5589], ["C", 0.0, 0.6667, 0.5589], ["C", 0.0, 0.1667, 0.5589], ["Si", 0.1667, 0.5, 0.5153], ["Si", 0.3333, 0.8333, 0.5153], ["Si", 0.1667, 1.0, 0.5153], ["Si", 0.3333, 0.3333, 0.5153], ["Si", 0.5, 0.6667, 0.5153], ["Si", 0.5, 0.1667, 0.5153], ["Si", 0.6667, 0.5, 0.5153], ["Si", 0.8333, 0.8333, 0.5153], ["Si", 0.6667, 1.0, 0.5153], ["Si", 0.8333, 0.3333, 0.5153], ["Si", 0.0, 0.6667, 0.5153], ["Si", 0.0, 0.1667, 0.5153], ["C", 0.1667, 0.6667, 0.5008], ["C", 0.3333, 0.0, 0.5008], ["C", 0.1667, 0.1667, 0.5008], ["C", 0.3333, 0.5, 0.5008], ["C", 0.5, 0.8333, 0.5008], ["C", 0.5, 0.3333, 0.5008], ["C", 0.6667, 0.6667, 0.5008], ["C", 0.8333, 0.0, 0.5008], ["C", 0.6667, 0.1667, 0.5008], ["C", 0.8333, 0.5, 0.5008], ["C", 0.0, 0.8333, 0.5008], ["C", 0.0, 0.3333, 0.5008], ["Si", 0.1667, 0.6667, 0.4573], ["Si", 0.3333, 0.0, 0.4573], ["Si", 0.1667, 0.1667, 0.4573], ["Si", 0.3333, 0.5, 0.4573], ["Si", 0.5, 0.8333, 0.4573], ["Si", 0.5, 0.3333, 0.4573], ["Si", 0.6667, 0.6667, 0.4573], ["Si", 0.8333, 0.0, 0.4573], ["Si", 0.6667, 0.1667, 0.4573], ["Si", 0.8333, 0.5, 0.4573], ["Si", 0.0, 0.8333, 0.4573], ["Si", 0.0, 0.3333, 0.4573], ["C", 1.0, 0.5, 0.4429], ["C", 0.1667, 0.8333, 0.4429], ["C", 0.0, 0.0, 0.4429], ["C", 0.1667, 0.3333, 0.4429], ["C", 0.3333, 0.6667, 0.4429], ["C", 0.3333, 0.1667, 0.4429], ["C", 0.5, 0.5, 0.4429], ["C", 0.6667, 0.8333, 0.4429], ["C", 0.5, 1.0, 0.4429], ["C", 0.6667, 0.3333, 0.4429], ["C", 0.8333, 0.6667, 0.4429], ["C", 0.8333, 0.1667, 0.4429], ["Si", 1.0, 0.5, 0.3993], ["Si", 0.1667, 0.8333, 0.3993], ["Si", 0.0, 0.0, 0.3993], ["Si", 0.1667, 0.3333, 0.3993], ["Si", 0.3333, 0.6667, 0.3993], ["Si", 0.3333, 0.1667, 0.3993], ["Si", 0.5, 0.5, 0.3993], ["Si", 0.6667, 0.8333, 0.3993], ["Si", 0.5, 1.0, 0.3993], ["Si", 0.6667, 0.3333, 0.3993], ["Si", 0.8333, 0.6667, 0.3993], ["Si", 0.8333, 0.1667, 0.3993], ["C", 0.1667, 0.6667, 0.3848], ["C", 0.3333, 0.0, 0.3848], ["C", 0.1667, 0.1667, 0.3848], ["C", 0.3333, 0.5, 0.3848], ["C", 0.5, 0.8333, 0.3848], ["C", 0.5, 0.3333, 0.3848], ["C", 0.6667, 0.6667, 0.3848], ["C", 0.8333, 0.0, 0.3848], ["C", 0.6667, 0.1667, 0.3848], ["C", 0.8333, 0.5, 0.3848], ["C", 0.0, 0.8333, 0.3848], ["C", 0.0, 0.3333, 0.3848], ["H", 0.1667, 0.6667, 0.3601], ["H", 0.3333, 0.0, 0.3601], ["H", 0.1667, 0.1667, 0.3601], ["H", 0.3333, 0.5, 0.3601], ["H", 0.5, 0.8333, 0.3601], ["H", 0.5, 0.3333, 0.3601], ["H", 0.6667, 0.6667, 0.3601], ["H", 0.8333, 0.0, 0.3601], ["H", 0.6667, 0.1667, 0.3601], ["H", 0.8333, 0.5, 0.3601], ["H", 0.0, 0.8333, 0.3601], ["H", 0.0, 0.3333, 0.3601], ["Si", 0.9994, 0.5024, 0.0001], ["Si", 0.167, 0.8379, 0.9975], ["Si", 0.998, 0.0008, 0.0011], ["Si", 0.1708, 0.3373, 0.9993], ["Si", 0.3328, 0.6666, 0.0001], ["Si", 0.3358, 0.1705, 0.9994], ["Si", 0.5014, 0.5031, 0.9996], ["Si", 0.6685, 0.8339, 0.0013], ["Si", 0.5023, 0.0018, 0.0], ["Si", 0.668, 0.3373, 0.9997], ["Si", 0.833, 0.6676, 0.9995], ["Si", 0.8321, 0.1665, 1.0], ["C", 0.1674, 0.6705, 0.0134], ["C", 0.335, 0.0027, 0.0131], ["C", 0.1678, 0.1683, 0.0138], ["C", 0.3353, 0.5021, 0.0149], ["C", 0.5006, 0.834, 0.0143], ["C", 0.4999, 0.3358, 0.014], ["C", 0.6673, 0.6677, 0.0145], ["C", 0.8331, 0.0014, 0.0152], ["C", 0.6674, 0.1692, 0.0143], ["C", 0.8341, 0.5027, 0.015], ["C", 0.0002, 0.8344, 0.0139], ["C", 0.0009, 0.3342, 0.0131], ["Si", 0.1666, 0.6678, 0.0574], ["Si", 0.3335, 0.0003, 0.0574], ["Si", 0.1672, 0.1672, 0.0577], ["Si", 0.3338, 0.5002, 0.058], ["Si", 0.4999, 0.8332, 0.0579], ["Si", 0.4996, 0.3336, 0.0577], ["Si", 0.6666, 0.6665, 0.058], ["Si", 0.8332, 0.0002, 0.0583], ["Si", 0.6668, 0.1673, 0.0578], ["Si", 0.8334, 0.5006, 0.058], ["Si", 0.0001, 0.8329, 0.0576], ["Si", 1.0, 0.3332, 0.0574], ["C", 0.1667, 0.5, 0.0724], ["C", 0.3333, 0.8333, 0.0724], ["C", 0.1667, 1.0, 0.0724], ["C", 0.3333, 0.3333, 0.0724], ["C", 0.5, 0.6667, 0.0724], ["C", 0.5, 0.1667, 0.0724], ["C", 0.6667, 0.5, 0.0724], ["C", 0.8333, 0.8333, 0.0724], ["C", 0.6667, 1.0, 0.0724], ["C", 0.8333, 0.3333, 0.0724], ["C", 0.0, 0.6667, 0.0724], ["C", 0.0, 0.1667, 0.0724], ["Si", 0.1667, 0.5, 0.116], ["Si", 0.3333, 0.8333, 0.116], ["Si", 0.1667, 1.0, 0.116], ["Si", 0.3333, 0.3333, 0.116], ["Si", 0.5, 0.6667, 0.116], ["Si", 0.5, 0.1667, 0.116], ["Si", 0.6667, 0.5, 0.116], ["Si", 0.8333, 0.8333, 0.116], ["Si", 0.6667, 1.0, 0.116], ["Si", 0.8333, 0.3333, 0.116], ["Si", 0.0, 0.6667, 0.116], ["Si", 0.0, 0.1667, 0.116], ["C", 0.1667, 0.6667, 0.1305], ["C", 0.3333, 0.0, 0.1305], ["C", 0.1667, 0.1667, 0.1305], ["C", 0.3333, 0.5, 0.1305], ["C", 0.5, 0.8333, 0.1305], ["C", 0.5, 0.3333, 0.1305], ["C", 0.6667, 0.6667, 0.1305], ["C", 0.8333, 0.0, 0.1305], ["C", 0.6667, 0.1667, 0.1305], ["C", 0.8333, 0.5, 0.1305], ["C", 0.0, 0.8333, 0.1305], ["C", 0.0, 0.3333, 0.1305], ["Si", 0.1667, 0.6667, 0.174], ["Si", 0.3333, 0.0, 0.174], ["Si", 0.1667, 0.1667, 0.174], ["Si", 0.3333, 0.5, 0.174], ["Si", 0.5, 0.8333, 0.174], ["Si", 0.5, 0.3333, 0.174], ["Si", 0.6667, 0.6667, 0.174], ["Si", 0.8333, 0.0, 0.174], ["Si", 0.6667, 0.1667, 0.174], ["Si", 0.8333, 0.5, 0.174], ["Si", 0.0, 0.8333, 0.174], ["Si", 0.0, 0.3333, 0.174], ["C", 1.0, 0.5, 0.1884], ["C", 0.1667, 0.8333, 0.1884], ["C", 0.0, 0.0, 0.1884], ["C", 0.1667, 0.3333, 0.1884], ["C", 0.3333, 0.6667, 0.1884], ["C", 0.3333, 0.1667, 0.1884], ["C", 0.5, 0.5, 0.1884], ["C", 0.6667, 0.8333, 0.1884], ["C", 0.5, 1.0, 0.1884], ["C", 0.6667, 0.3333, 0.1884], ["C", 0.8333, 0.6667, 0.1884], ["C", 0.8333, 0.1667, 0.1884], ["Si", 1.0, 0.5, 0.232], ["Si", 0.1667, 0.8333, 0.232], ["Si", 0.0, 0.0, 0.232], ["Si", 0.1667, 0.3333, 0.232], ["Si", 0.3333, 0.6667, 0.232], ["Si", 0.3333, 0.1667, 0.232], ["Si", 0.5, 0.5, 0.232], ["Si", 0.6667, 0.8333, 0.232], ["Si", 0.5, 1.0, 0.232], ["Si", 0.6667, 0.3333, 0.232], ["Si", 0.8333, 0.6667, 0.232], ["Si", 0.8333, 0.1667, 0.232], ["C", 0.1667, 0.6667, 0.2465], ["C", 0.3333, 0.0, 0.2465], ["C", 0.1667, 0.1667, 0.2465], ["C", 0.3333, 0.5, 0.2465], ["C", 0.5, 0.8333, 0.2465], ["C", 0.5, 0.3333, 0.2465], ["C", 0.6667, 0.6667, 0.2465], ["C", 0.8333, 0.0, 0.2465], ["C", 0.6667, 0.1667, 0.2465], ["C", 0.8333, 0.5, 0.2465], ["C", 0.0, 0.8333, 0.2465], ["C", 0.0, 0.3333, 0.2465], ["H", 0.1667, 0.6667, 0.2712], ["H", 0.3333, 0.0, 0.2712], ["H", 0.1667, 0.1667, 0.2712], ["H", 0.3333, 0.5, 0.2712], ["H", 0.5, 0.8333, 0.2712], ["H", 0.5, 0.3333, 0.2712], ["H", 0.6667, 0.6667, 0.2712], ["H", 0.8333, 0.0, 0.2712], ["H", 0.6667, 0.1667, 0.2712], ["H", 0.8333, 0.5, 0.2712], ["H", 0.0, 0.8333, 0.2712], ["H", 0.0, 0.3333, 0.2712], ["O", 0.5014, 0.0031, 0.6689], ["Zr", 0.2674, 0.4121, 0.8711], ["O", 0.8433, 0.1498, 0.6702], ["Zr", 0.4687, 0.8413, 0.7025], ["O", 0.5089, 0.1641, 0.7814], ["Ti", 0.4925, 0.1592, 0.6977], ["O", 0.8188, 0.799, 0.7179], ["O", 0.4088, 0.3948, 0.8324], ["N", 0.6678, 0.3474, 0.9607], ["O", 0.156, 0.2097, 0.8468], ["O", 0.6708, 0.829, 0.8431], ["O", 0.9149, 0.6732, 0.7815], ["Zr", 0.1771, 0.6413, 0.8162], ["O", 0.2226, 0.8404, 0.7938], ["O", 0.3616, 0.1591, 0.6691], ["O", 0.8805, 0.0639, 0.8272], ["Zr", 0.9114, 0.7053, 0.876], ["Zr", 0.1707, 0.5068, 0.6971], ["O", 0.6883, 0.5283, 0.9122], ["O", 0.622, 0.53, 0.7326], ["O", 0.3288, 0.6541, 0.9625], ["O", 0.9982, 0.6398, 0.8392], ["N", 0.1678, 0.8584, 0.9576], ["O", 0.8749, 0.8838, 0.7761], ["O", 0.1142, 0.2853, 0.7934], ["O", 0.9014, 0.5996, 0.7149], ["O", 0.5246, 0.6793, 0.9143], ["O", 0.1982, 0.1039, 0.7759], ["Ti", 0.158, 0.0268, 0.8643], ["O", 0.8205, 0.8115, 0.9017], ["O", 0.5149, 0.5141, 0.6687], ["N", 0.6649, 0.2784, 0.73], ["O", 0.1012, 0.8827, 0.7292], ["O", 0.4272, 0.6127, 0.8582], ["Ti", 0.5502, 0.327, 0.7586], ["O", 0.8123, 0.6679, 0.6677], ["O", 0.9015, 0.2138, 0.8718], ["O", 0.1926, 0.3519, 0.9619], ["O", 0.6761, 0.8379, 0.9625], ["O", 0.3573, 0.3664, 0.9083], ["Ti", 0.6207, 0.0924, 0.7563], ["Zr", 0.9547, 0.2848, 0.8277], ["O", 0.6585, 0.8291, 0.6703], ["O", 0.383, 0.3654, 0.7717], ["N", 0.1624, 0.9076, 0.8955], ["O", 0.9937, 0.491, 0.669], ["Zr", 0.9931, 0.2836, 0.7577], ["O", 0.3943, 0.2266, 0.7251], ["Zr", 0.4058, 0.5757, 0.7563], ["Zr", 0.0788, 0.8837, 0.7737], ["Zr", 0.6928, 0.2026, 0.8786], ["O", 0.5156, 0.9961, 0.962], ["O", 0.8199, 0.6609, 0.9616], ["Zr", 0.7302, 0.9302, 0.7975], ["O", 0.9775, 0.4579, 0.795], ["O", 0.3407, 0.805, 0.8404], ["O", 0.3358, 0.1762, 0.9602], ["Ti", 0.2647, 0.239, 0.8109], ["O", 0.233, 0.4072, 0.7322], ["N", 0.6074, 0.687, 0.7852], ["N", 0.0263, 0.1396, 0.7308], ["O", 0.2958, 0.6776, 0.7264], ["Ti", 0.2303, 0.224, 0.741], ["O", 0.989, 0.5046, 0.9627], ["O", 0.0678, 0.0871, 0.8968], ["O", 0.7835, 0.3337, 0.837], ["O", 0.6728, 0.9839, 0.7254], ["Ti", 0.6451, 0.6433, 0.6966], ["O", 0.1766, 0.3607, 0.6693], ["Ti", 0.9884, 0.7904, 0.6963], ["O", 0.3304, 0.6758, 0.6682], ["O", 0.445, 0.0028, 0.7242], ["Ti", 0.181, 0.7725, 0.9212], ["Ti", 0.8402, 0.5048, 0.8143], ["O", 0.814, 0.1418, 0.962], ["Zr", 0.8626, 0.0051, 0.8734], ["N", 0.6783, 0.9988, 0.8987], ["Ti", 0.8371, 0.483, 0.9385], ["Zr", 0.4885, 0.8192, 0.8754], ["Zr", 0.8562, 0.0132, 0.7017], ["Ti", 0.755, 0.6751, 0.7629], ["O", 0.6745, 0.4681, 0.7876], ["O", 0.7422, 0.5828, 0.8453], ["O", 0.6706, 0.324, 0.6707], ["Zr", 0.1484, 0.0309, 0.9356], ["O", 0.9835, 0.9662, 0.6707], ["O", 0.3021, 0.6026, 0.7889], ["O", 0.9911, 0.6335, 0.9086], ["O", 0.5538, 0.0417, 0.8453], ["O", 0.1345, 0.4627, 0.8439], ["O", 0.216, 0.5039, 0.9058], ["Ti", 0.6813, 0.6855, 0.9308], ["Zr", 0.577, 0.6039, 0.83], ["O", 0.5298, 0.9341, 0.7866], ["O", 0.1308, 0.8102, 0.6688], ["Ti", 0.6639, 0.9922, 0.9426], ["O", 0.9815, 0.8966, 0.8496], ["N", 0.7974, 0.1491, 0.7771], ["Zr", 0.5137, 0.3275, 0.9282], ["O", 0.5134, 0.196, 0.8972], ["O", 0.9948, 0.0019, 0.9633], ["O", 0.3589, 0.8144, 0.9066], ["O", 0.5045, 0.5102, 0.961], ["Ti", 0.417, 0.9811, 0.8155], ["O", 0.2963, 0.0818, 0.8306], ["Ti", 0.8291, 0.4183, 0.703], ["O", 0.5314, 0.6978, 0.7191], ["O", 0.9751, 0.3977, 0.7221], ["O", 0.8056, 0.3567, 0.908], ["Ti", 0.3235, 0.5086, 0.9376]]}, "definitions": "The barrier for holes is the channel's valence edge less the insulator's, and that for electrons is the insulator's conduction edge less the channel's. By our own rule, the glass's valence edge passes over one filled level for every 20 anions, which in oxides usually puts it 0.2 to 0.7 eV under the highest, and with nitrogen can put it further. Its conduction edge passes over up to as many empty levels that are spread over fewer than ten atoms.", "run_times": ["r²SCAN and HSE06 on the channel's crystal (8 atoms): 8 s on 16 vCPUs (Intel Xeon).", "melt, quench and vibrations of the glass with PET-MAD, 6 runs (99 atoms): 1,446 to 2,014 s each on 4 vCPUs (AMD EPYC).", "r²SCAN relaxation of the glass in the DFT code, 6 runs (99 atoms): 172 to 672 s each on 16 vCPUs (AMD EPYC).", "levels of the glass in the DFT code, once with HSE06 and twice with dielectric-dependent PBE0, 6 runs (99 atoms): 223 to 360 s each on 16 vCPUs (AMD EPYC, Intel Xeon).", "melt and quench of the insulator on the channel with PET-MAD, 10 runs (278 atoms): 1,147 to 1,935 s each on 16 vCPUs (AMD EPYC, Intel Xeon).", "r²SCAN relaxation of the stack in the DFT code, 10 runs (374 atoms): 203 to 492 s each on 16 vCPUs (AMD EPYC)."]}